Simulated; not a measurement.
{"material": "amorphous La₂Hf₂O₇", "defect": "interstitial Cu", "method": "These results are calculated by density functional theory, in the hybrid HSE06 unless a key names another functional. The film is modelled by 6 periodic cells, with no surface, which were chosen from 8 for a low energy and a wide gap. First the learned potential PET-MAD-S 1.6 quenched them from the melt at about 80 K/ps, with springs to keep hot anions from pairing. r²SCAN then aged each by keeping whichever of over 100 local disturbances lowered it, and r²SCAN+rVV10 relaxed it to zero stress. Plain r²SCAN then relaxed its atoms once more. Each site is a random hollow of a cell. The film only relaxes about the defect, and isn't melted or annealed with it, so an impurity that was there during growth may be bonded otherwise. The search can move the defect by a bond or more, and to another place at each charge. Our plane-wave PAW DFT code relaxed each charge at fixed volume and spin, first in r²SCAN (500 eV) from distorted starts and from the neighbouring charges' structures, and then in HSE06 (450 eV) from the best of those, at Γ. Spin–orbit coupling and zero-point motion are left out. Charged cells have Kumagai and Oba's correction, and vertical levels that of Gake et al., both in our own code, with the film's dielectric constants from perturbation theory in r²SCAN, at Γ in one to three of its cells.", "known_error": "In our tests, mostly on vacancies, H and main-group guests in oxides and nitrides, a site's thermodynamic level in HSE06 moved by 0.05 eV in VASP at the same structures (root mean square), by 0.2 in a cell four times as large, and by 0.2 with 60% more starts, which moved a mean of six sites by 0.1. Most hardly moved, and a few by 1 eV or more. Those starts moved HSE06's vertical levels by 0.4 eV, and formation energies in both HSE06 and r²SCAN by 0.2, apart from two sites in Si₃N₄. Where we compared them, HSE06's gaps of such cells lay from about 1.5 eV under measured ones (SiO₂ and AlN) to about 1 over (Nb₂O₅), so whether a level near an edge is in a real film's gap isn't settled.", "check_against_measurements": "In HSE06, eleven vertical levels in amorphous oxides were 0.9 eV from measured absorption, photoemission and detrapping energies (root mean square), which misses our bar of 0.6, though an absorption also has the attraction that these leave out. The error in a change was 1.2 eV, against 2.1 for predicting none. HSE06's thermodynamic levels in two silicate glasses failed against redox potentials in melts: under 80% of pairs were in order, and changes were worse than predicting none. A melt compensates each charge and these cells don't, and the errors follow the defect's charge, by about 1 eV for each unit.", "definitions": "A level is the Fermi level at which two relaxed charges are equal in energy, whatever barrier lies between them. A vertical level keeps the atoms of its first charge, and has no attraction between electron and hole. Each method's edges are its own highest filled and lowest empty levels of the same cell with nothing added. They can be tail states, and they and the film's own traps can lie on the miscoordinated atoms that a fast quench leaves. U is the level at which a charge gains an electron less that at which it loses one. It is given only at sites where every carrier is on or beside the defect, and the spin on the Cu changes in both steps with no bond between anions made or broken, so its mean needn't be the difference of the mean levels. A carrier counts as spread if under about half of it lies in a sphere of 15 atoms' volume. So small a cell can't hold a shallow, hydrogen-like state. A state with no unpaired electron is spin-restricted. Each method has its own state of each charge, which is the lowest that it found, except that one with a spread carrier has to be 0.7 eV lower to count, and one with a carrier trapped elsewhere 0.5 eV. Charges that weren't tried can be lower, as the film itself can trap further carriers. A bond is any contact within 0.45 Å of the covalent radii's sum that no third atom bridges at over 80°. Formation energies have the Fermi level at the method's own valence edge, and exchange atoms with fcc Cu. They leave out what the glass itself gained, where undoing the defect shows a gain. If the Cu held all the change, its formal valence would be the charge. An atom's spin or share is that in its Voronoi cell.", "charges_tried": ["+3", "+2", "+1", "0", "−1"], "site": "1 of 6", "place_angstrom": [1.73, 3.29, 3.66], "the_host_cells_atoms_by_number_of_bonds_in_r2scan": {"Hf": {"6": 19, "7": 1}, "La": {"5": 1, "6": 3, "7": 10, "8": 6}, "O": {"3": 19, "4": 50, "5": 1}}, "structure_before_relaxing_made_from_the_r2scan_host": {"lattice_angstrom": [[11.608, 0.095, 0.041], [0.098, 11.899, -0.053], [0.039, -0.054, 11.783]], "positions_angstrom": {"Hf1": [2.3, 10.76, 7.06], "Hf2": [0.79, 4.84, 4.9], "Hf3": [5.36, 8.16, 6.42], "Hf4": [9.33, 5.96, 0.59], "Hf5": [12.0, 3.34, 2.04], "Hf6": [7.18, 4.64, 6.72], "Hf7": [10.53, 9.94, 8.45], "Hf8": [11.01, 7.3, 10.28], "Hf9": [6.46, 11.43, 2.83], "Hf10": [2.31, 1.45, 9.1], "Hf11": [8.48, 4.21, 9.74], "Hf12": [7.86, 10.2, 6.38], "Hf13": [11.11, 9.93, 4.59], "Hf14": [5.86, 2.86, 3.51], "Hf15": [9.37, 4.67, 3.54], "Hf16": [5.29, 5.91, 8.94], "Hf17": [5.64, 5.4, 0.43], "Hf18": [10.75, 1.04, 11.01], "Hf19": [11.95, 11.83, 1.99], "Hf20": [5.27, 2.53, 9.49], "La21": [11.95, 7.47, 2.62], "La22": [5.07, 8.8, 0.74], "La23": [3.11, 9.66, 3.96], "La24": [3.27, 1.43, 1.13], "La25": [8.85, 1.22, 4.67], "La26": [11.21, 3.37, 7.79], "La27": [3.75, 5.93, 3.11], "La28": [5.24, 10.35, 9.31], "La29": [2.32, 4.95, -1.04], "La30": [9.91, 7.21, 6.02], "La31": [0.83, 1.23, 5.16], "La32": [8.38, 0.95, 8.76], "La33": [7.75, 7.97, 9.56], "La34": [5.32, 0.71, 6.45], "La35": [3.8, 4.11, 6.44], "La36": [8.78, 10.27, 12.15], "La37": [7.78, 2.22, 0.89], "La38": [1.71, 7.23, 7.32], "La39": [1.63, 10.26, 10.71], "La40": [7.38, 8.02, 3.5], "O41": [5.92, 3.92, 1.78], "O42": [-0.69, 1.63, 12.9], "O43": [8.58, 3.53, 7.79], "O44": [11.54, 5.56, 6.75], "O45": [3.67, 5.67, 0.75], "O46": [4.19, 15.46, 3.96], "O47": [1.38, 4.94, 2.91], "O48": [5.87, 10.18, 6.88], "O49": [4.84, 4.4, 10.46], "O50": [3.82, 1.71, 10.62], "O51": [5.62, 1.35, 1.9], "O52": [7.48, 5.73, 8.66], "O53": [8.1, 0.23, 2.09], "O54": [2.48, 5.85, 5.37], "O55": [5.7, 3.97, 8.1], "O56": [7.17, 2.68, 10.26], "O57": [1.06, -1.17, 5.42], "O58": [7.46, 10.51, 4.42], "O59": [8.72, 0.52, 11.18], "O60": [1.48, 3.27, 9.17], "O61": [9.97, 2.69, 9.98], "O62": [3.13, 11.29, 8.85], "O63": [11.04, 11.21, 0.35], "O64": [1.2, 12.61, 10.5], "O65": [1.77, 3.29, 0.6], "O66": [10.79, 6.0, 4.16], "O67": [0.92, 9.56, 8.04], "O68": [3.4, 5.74, 8.36], "O69": [8.04, 3.09, 3.33], "O70": [9.97, 9.96, 6.36], "O71": [3.36, 8.91, 6.64], "O72": [5.82, 6.83, 1.88], "O73": [8.41, 5.35, 5.27], "O74": [10.23, 4.37, 1.59], "O75": [0.47, -2.08, 2.81], "O76": [10.11, 7.82, 8.42], "O77": [3.9, 2.15, 7.91], "O78": [10.5, -0.09, 9.21], "O79": [8.98, 7.74, 11.55], "O80": [10.99, 9.3, 10.36], "O81": [1.21, 6.81, 9.69], "O82": [12.95, 1.63, 2.8], "O83": [5.53, 7.96, 8.49], "O84": [10.8, 11.91, 3.81], "O85": [3.54, 11.6, 5.65], "O86": [11.29, 6.77, 0.47], "O87": [1.33, 0.75, 7.48], "O88": [7.07, 9.62, 1.88], "O89": [7.77, 0.34, 6.58], "O90": [7.76, 4.86, -0.12], "O91": [0.42, 8.12, 5.25], "O92": [6.01, 0.71, 8.83], "O93": [3.73, 9.47, 10.88], "O94": [9.95, 5.5, 10.23], "O95": [1.49, 3.3, 5.99], "O96": [6.71, 9.75, -0.85], "O97": [11.01, 3.4, 4.01], "O98": [6.22, 1.01, 4.32], "O99": [8.61, 6.21, 2.43], "O100": [5.6, 6.07, 6.63], "O101": [8.39, 10.16, 8.48], "O102": [2.1, 11.41, 1.05], "O103": [6.24, 3.32, 5.58], "O104": [7.49, 8.18, 6.09], "O105": [-1.85, 8.52, 3.77], "O106": [2.62, 7.84, 2.62], "O107": [5.87, 6.81, 10.77], "O108": [10.42, 1.79, 6.3], "O109": [4.63, 10.61, 2.49], "O110": [5.01, 8.07, 4.44], "Cu111": [1.73, 3.29, 3.66]}}, "gap_in_hse06_ev": 5.25, "gap_in_r2scan_ev": 4.15, "levels": [{"charges": "+3/+2", "above_valence_edge_in_hse06_ev": 0.35, "below_conduction_edge_in_hse06_ev": 4.9, "above_valence_edge_in_r2scan_ev": 0.06}, {"charges": "+2/+1", "above_valence_edge_in_hse06_ev": 1.97, "below_conduction_edge_in_hse06_ev": 3.28, "above_valence_edge_in_r2scan_ev": 1.12}, {"charges": "+1/0", "above_valence_edge_in_hse06_ev": 4.29, "below_conduction_edge_in_hse06_ev": 0.96, "above_valence_edge_in_r2scan_ev": 3.48}, {"charges": "0/−1", "above_valence_edge_in_hse06_ev": 3.38, "below_conduction_edge_in_hse06_ev": 1.86, "above_valence_edge_in_r2scan_ev": 2.62}, {"charges": "+1/−1", "above_valence_edge_in_hse06_ev": 3.84, "below_conduction_edge_in_hse06_ev": 1.41, "above_valence_edge_in_r2scan_ev": 3.05}], "vertical_levels": [{"from_charge": "+3", "to_charge": "+2", "above_valence_edge_in_hse06_ev": 1.39, "below_conduction_edge_in_hse06_ev": 3.85}, {"from_charge": "+2", "to_charge": "+1", "above_valence_edge_in_hse06_ev": 3.52, "below_conduction_edge_in_hse06_ev": 1.73}, {"from_charge": "+1", "to_charge": "+2", "above_valence_edge_in_hse06_ev": -0.16, "below_conduction_edge_in_hse06_ev": 5.41, "notes_on_hse06": ["Here it lies within the valence band."]}, {"from_charge": "0", "to_charge": "+1", "above_valence_edge_in_hse06_ev": 2.77, "below_conduction_edge_in_hse06_ev": 2.48}, {"from_charge": "0", "to_charge": "−1", "above_valence_edge_in_hse06_ev": 5.01, "below_conduction_edge_in_hse06_ev": 0.24}, {"from_charge": "−1", "to_charge": "0", "above_valence_edge_in_hse06_ev": 1.82, "below_conduction_edge_in_hse06_ev": 3.42}], "u_by_charge_in_hse06_ev": {"+2": 1.62, "+1": 2.32, "0": -0.91}, "states_in_hse06": [{"charge": "+3", "unpaired_electrons": 2, "carriers": "on or beside the defect", "lowest_of_the_charges_tried_at_fermi_levels": "below 0.35 eV", "formation_energy_in_r2scan_ev": -2.37, "correction_included_in_hse06_ev": 1.18, "bonds_of_the_added_Cu": "O at 1.86, O at 1.86, O at 1.87, O at 1.89 Å", "atoms_with_most_spin": [{"atom": "Cu111", "spin": 0.96}, {"atom": "O45", "spin": 0.33, "from_the_added_atom_angstrom": 1.9, "bonds": "Cu at 1.86, Hf at 2.14, La at 2.58, La at 2.68 Å"}, {"atom": "O47", "spin": 0.32, "from_the_added_atom_angstrom": 1.9, "bonds": "Cu at 1.89, Hf at 2.16, Hf at 2.26, La at 2.84, La at 3.09 Å"}, {"atom": "O65", "spin": 0.2, "from_the_added_atom_angstrom": 1.9, "bonds": "Cu at 1.86, Hf at 2.06, La at 2.46 Å"}], "other_minima": [{"uncorrected_energy_over_this_in_hse06_ev": 0.36, "unpaired_electrons": 0}], "unpaired_electrons_tried_in_either_method": [0, 2], "starts": {"HSE06": 2, "r²SCAN": 21}, "largest_force_ev_per_angstrom": 0.013, "relaxed_positions_of_atoms_that_moved_over_0.15_angstrom": {"Hf5": [11.76, 3.16, 2.05], "Hf9": [6.6, 11.47, 2.84], "Hf19": [11.82, 11.75, 2.05], "La22": [5.27, 8.88, 0.68], "La23": [3.11, 9.88, 3.82], "La24": [3.6, 0.58, 0.93], "La27": [3.99, 6.33, 3.45], "La28": [5.34, 10.57, 9.36], "La29": [2.27, 4.88, -1.17], "La37": [7.97, 2.22, 0.88], "O41": [6.21, 3.88, 1.66], "O42": [-0.84, 1.56, 12.85], "O45": [3.62, 5.34, 1.1], "O46": [4.13, 15.6, 3.46], "O47": [1.4, 4.74, 2.88], "O64": [1.32, 12.52, 10.6], "O65": [1.72, 3.38, 0.71], "O74": [10.03, 4.27, 1.56], "O75": [0.11, -2.22, 2.77], "O82": [12.8, 1.53, 2.79], "O90": [7.68, 5.07, -0.26], "O93": [3.97, 10.39, 11.32], "O102": [1.99, 11.05, 1.38], "O103": [5.96, 3.5, 5.48], "O105": [-1.93, 8.42, 4.01], "O107": [5.63, 6.88, 10.85], "O109": [4.71, 10.78, 2.38], "O110": [5.04, 8.24, 4.45], "Cu111": [2.89, 3.92, 2.05]}}, {"charge": "+2", "unpaired_electrons": 1, "carriers": "on or beside the defect", "lowest_of_the_charges_tried_at_fermi_levels": "above 0.35 eV and below 1.97 eV", "formation_energy_in_r2scan_ev": -2.31, "correction_included_in_hse06_ev": 0.62, "bonds_of_the_added_Cu": "O at 1.89, O at 1.89, O at 1.95, O at 2.09, La at 3.48 Å", "atoms_with_most_spin": [{"atom": "Cu111", "spin": 0.71}], "unpaired_electrons_tried_in_either_method": [1], "starts": {"HSE06": 1, "r²SCAN": 16}, "largest_force_ev_per_angstrom": 0.034, "relaxed_positions_of_atoms_that_moved_over_0.15_angstrom": {"Hf5": [11.79, 3.21, 2.07], "Hf9": [6.61, 11.47, 2.83], "Hf19": [11.81, 11.77, 2.05], "La22": [5.28, 8.87, 0.67], "La23": [3.13, 9.84, 3.84], "La24": [3.6, 0.58, 0.94], "La27": [3.91, 6.28, 3.36], "La28": [5.34, 10.56, 9.35], "La37": [7.99, 2.23, 0.88], "O41": [6.25, 3.88, 1.66], "O45": [3.69, 5.33, 1.02], "O46": [4.15, 15.6, 3.46], "O47": [1.32, 4.78, 2.93], "O57": [1.13, -1.23, 5.3], "O64": [1.32, 12.51, 10.6], "O65": [1.67, 3.39, 0.67], "O73": [8.29, 5.42, 5.22], "O74": [10.04, 4.28, 1.57], "O75": [0.05, -2.21, 2.75], "O82": [12.8, 1.55, 2.8], "O90": [7.71, 5.04, -0.27], "O93": [3.97, 10.38, 11.32], "O102": [1.98, 11.06, 1.38], "O103": [5.97, 3.48, 5.48], "O105": [-1.96, 8.43, 4.03], "O107": [5.67, 6.87, 10.83], "O109": [4.72, 10.77, 2.38], "Cu111": [2.93, 3.83, 2.0]}}, {"charge": "+1", "unpaired_electrons": 0, "carriers": "on or beside the defect", "lowest_of_the_charges_tried_at_fermi_levels": "above 1.97 eV and below 3.84 eV", "formation_energy_in_r2scan_ev": -1.19, "correction_included_in_hse06_ev": 0.19, "bonds_of_the_added_Cu": "O at 1.84, O at 1.85, La at 3.58 Å", "other_minima": [{"uncorrected_energy_over_this_in_hse06_ev": 0.13, "unpaired_electrons": 0}], "unpaired_electrons_tried_in_either_method": [0, 2], "starts": {"HSE06": 2, "r²SCAN": 20}, "largest_force_ev_per_angstrom": 0.028, "relaxed_positions_of_atoms_that_moved_over_0.15_angstrom": {"Hf1": [2.38, 10.64, 7.0], "Hf3": [5.33, 8.23, 6.55], "Hf5": [11.86, 3.42, 1.93], "Hf9": [6.68, 11.35, 2.68], "Hf10": [2.46, 1.33, 9.05], "Hf12": [8.0, 10.17, 6.22], "Hf13": [11.02, 9.98, 4.72], "Hf14": [5.92, 3.05, 3.59], "Hf15": [9.29, 4.82, 3.51], "Hf17": [5.53, 5.24, 0.46], "Hf18": [10.92, 1.08, 11.02], "Hf19": [11.85, 11.82, 2.11], "La22": [5.39, 8.75, 0.55], "La23": [3.25, 9.84, 3.83], "La24": [3.78, 0.36, 0.88], "La25": [9.08, 1.5, 4.66], "La27": [3.66, 6.15, 3.18], "La28": [5.41, 10.72, 9.37], "La30": [9.79, 7.14, 6.13], "La31": [0.95, 1.16, 5.26], "La32": [8.6, 0.99, 8.56], "La33": [7.71, 8.06, 9.29], "La34": [5.46, 0.63, 6.22], "La35": [3.69, 4.12, 6.57], "La36": [9.07, 10.15, 12.02], "La37": [7.84, 2.05, 0.85], "La39": [1.6, 10.19, 10.54], "La40": [7.21, 8.01, 3.6], "O41": [5.85, 3.56, 1.63], "O45": [3.6, 5.49, 0.86], "O46": [4.23, 15.76, 4.01], "O50": [4.09, 1.36, 10.45], "O51": [6.07, 0.57, 1.01], "O53": [8.36, 0.35, 2.47], "O57": [1.15, -1.3, 5.31], "O58": [6.87, 10.45, 4.5], "O59": [8.95, 0.44, 11.2], "O60": [1.69, 3.16, 9.08], "O62": [3.18, 11.1, 8.81], "O63": [11.33, 11.23, 0.28], "O64": [1.45, 12.51, 10.59], "O65": [1.09, 3.54, 0.2], "O69": [7.97, 3.24, 3.35], "O70": [10.12, 10.53, 6.5], "O73": [8.22, 5.47, 5.2], "O74": [10.06, 4.43, 1.6], "O75": [-0.45, -2.18, 2.69], "O77": [4.01, 2.02, 7.82], "O78": [10.69, -0.07, 9.27], "O79": [8.93, 7.72, 11.31], "O82": [12.97, 1.89, 2.84], "O83": [5.37, 7.98, 8.6], "O84": [10.96, 12.06, 3.97], "O86": [11.17, 6.89, 0.48], "O87": [1.43, 0.62, 7.48], "O88": [7.34, 9.55, 1.83], "O89": [7.85, 0.36, 6.32], "O91": [0.14, 8.14, 5.3], "O92": [6.25, 0.8, 8.59], "O93": [3.88, 10.2, 11.31], "O96": [6.84, 9.71, -0.96], "O97": [10.79, 3.49, 4.06], "O98": [5.79, 1.14, 3.8], "O99": [8.68, 6.48, 2.41], "O102": [2.1, 11.16, 2.01], "O104": [7.45, 8.16, 6.49], "O105": [-2.47, 8.95, 4.67], "O106": [2.42, 7.97, 2.72], "O107": [5.71, 6.74, 10.85], "O108": [10.53, 1.84, 6.46], "O109": [4.81, 10.51, 2.26], "Cu111": [2.82, 2.8, 3.31]}}, {"charge": "0", "unpaired_electrons": 1, "carriers": "on or beside the defect", "formation_energy_in_r2scan_ev": 2.3, "bonds_of_the_added_Cu": "O at 1.96, O at 1.99, La at 3.21 Å", "atoms_with_most_spin": [{"atom": "Cu111", "spin": 0.4}, {"atom": "Hf14", "spin": 0.16, "from_the_added_atom_angstrom": 2.9, "bonds": "O at 2.00, O at 2.01, O at 2.02, O at 2.12, O at 2.15 Å"}], "unpaired_electrons_tried_in_either_method": [1], "starts": {"HSE06": 1, "r²SCAN": 21}, "largest_force_ev_per_angstrom": 0.013, "relaxed_positions_of_atoms_that_moved_over_0.15_angstrom": {"Hf1": [2.38, 10.64, 6.99], "Hf3": [5.34, 8.22, 6.55], "Hf9": [6.72, 11.34, 2.7], "Hf10": [2.47, 1.34, 9.04], "Hf12": [8.02, 10.13, 6.24], "Hf13": [11.04, 9.96, 4.73], "Hf17": [5.55, 5.27, 0.47], "Hf18": [10.93, 1.09, 11.02], "Hf19": [11.84, 11.85, 2.12], "Hf20": [5.4, 2.48, 9.42], "La22": [5.39, 8.76, 0.56], "La23": [3.24, 9.86, 3.8], "La24": [3.77, 0.41, 0.9], "La25": [8.97, 1.45, 4.65], "La27": [3.68, 6.12, 3.18], "La28": [5.4, 10.68, 9.36], "La30": [9.81, 7.12, 6.14], "La32": [8.61, 0.97, 8.59], "La33": [7.73, 8.06, 9.33], "La34": [5.49, 0.62, 6.24], "La36": [9.07, 10.2, 12.08], "La37": [7.88, 2.06, 0.86], "La40": [7.22, 7.98, 3.61], "O41": [5.91, 3.64, 1.65], "O45": [3.61, 5.52, 0.84], "O46": [4.25, 15.81, 4.04], "O48": [5.97, 10.2, 7.02], "O50": [4.08, 1.39, 10.46], "O51": [6.05, 0.71, 1.16], "O53": [8.46, 0.14, 2.26], "O57": [1.17, -1.26, 5.28], "O58": [6.94, 10.37, 4.5], "O59": [8.95, 0.46, 11.16], "O60": [1.66, 3.16, 9.09], "O62": [3.18, 11.11, 8.8], "O63": [11.32, 11.25, 0.28], "O64": [1.46, 12.52, 10.59], "O65": [1.17, 3.51, 0.25], "O70": [10.15, 10.49, 6.51], "O73": [8.24, 5.46, 5.21], "O75": [-0.42, -2.19, 2.71], "O77": [4.02, 2.03, 7.83], "O78": [10.72, -0.07, 9.27], "O79": [8.96, 7.72, 11.33], "O82": [12.89, 1.83, 2.88], "O83": [5.39, 7.99, 8.61], "O84": [10.89, 12.03, 3.98], "O85": [3.66, 11.47, 5.62], "O87": [1.45, 0.63, 7.45], "O88": [7.32, 9.5, 1.84], "O89": [7.87, 0.31, 6.37], "O91": [0.18, 8.14, 5.31], "O92": [6.25, 0.78, 8.62], "O93": [3.89, 10.18, 11.3], "O96": [6.85, 9.74, -0.94], "O97": [10.81, 3.48, 4.08], "O98": [6.32, 1.09, 4.0], "O99": [8.69, 6.46, 2.42], "O102": [2.08, 11.15, 1.95], "O104": [7.47, 8.13, 6.51], "O105": [-2.42, 8.91, 4.67], "O106": [2.43, 7.96, 2.72], "O108": [10.46, 1.84, 6.47], "O109": [4.84, 10.55, 2.28], "Cu111": [3.05, 2.48, 3.25]}}, {"charge": "−1", "unpaired_electrons": 0, "carriers": "on or beside the defect", "lowest_of_the_charges_tried_at_fermi_levels": "above 3.84 eV", "formation_energy_in_r2scan_ev": 4.92, "correction_included_in_hse06_ev": -0.06, "bonds_of_the_added_Cu": "O at 2.17, Hf at 2.85, La at 3.16, La at 3.57, La at 3.79 Å", "unpaired_electrons_tried_in_either_method": [0], "starts": {"HSE06": 2, "r²SCAN": 21}, "largest_force_ev_per_angstrom": 0.038, "relaxed_positions_of_atoms_that_moved_over_0.15_angstrom": {"Hf3": [5.35, 8.22, 6.58], "Hf9": [6.67, 11.33, 2.69], "Hf10": [2.42, 1.32, 9.03], "Hf12": [8.01, 10.12, 6.22], "Hf14": [5.91, 3.12, 3.64], "Hf17": [5.56, 5.27, 0.45], "Hf19": [11.77, 11.86, 2.07], "Hf20": [5.36, 2.48, 9.36], "La22": [5.34, 8.76, 0.56], "La23": [3.31, 9.75, 3.93], "La24": [3.73, 0.48, 0.91], "La25": [8.89, 1.49, 4.66], "La28": [5.36, 10.7, 9.35], "La32": [8.58, 0.98, 8.54], "La33": [7.71, 8.06, 9.32], "La34": [5.48, 0.63, 6.16], "La36": [8.95, 10.23, 12.06], "La37": [7.77, 2.04, 0.84], "La40": [7.19, 7.94, 3.6], "O41": [5.8, 3.62, 1.69], "O43": [8.68, 3.76, 7.76], "O46": [5.1, 16.55, 4.41], "O48": [5.99, 10.18, 7.03], "O50": [4.04, 1.41, 10.44], "O51": [6.01, 0.62, 1.07], "O53": [8.41, 0.08, 2.18], "O57": [1.17, -1.24, 5.24], "O58": [6.91, 10.36, 4.49], "O59": [8.85, 0.5, 11.1], "O60": [1.6, 3.14, 9.11], "O62": [3.12, 11.1, 8.83], "O64": [1.37, 12.54, 10.57], "O65": [1.3, 3.45, 0.31], "O69": [8.03, 3.24, 3.2], "O70": [10.14, 10.42, 6.51], "O73": [8.29, 5.47, 5.19], "O75": [-0.38, -2.19, 2.69], "O77": [3.97, 2.03, 7.81], "O78": [10.66, -0.05, 9.23], "O79": [8.96, 7.72, 11.32], "O83": [5.34, 8.02, 8.64], "O84": [10.83, 12.03, 3.97], "O85": [3.69, 11.39, 5.67], "O86": [11.22, 6.92, 0.49], "O87": [1.42, 0.62, 7.43], "O88": [7.23, 9.47, 1.83], "O89": [7.87, 0.27, 6.36], "O91": [0.2, 8.14, 5.21], "O92": [6.22, 0.79, 8.58], "O93": [3.94, 10.25, 11.31], "O96": [6.81, 9.73, -0.95], "O97": [10.84, 3.46, 4.08], "O98": [6.38, 1.11, 3.92], "O99": [8.69, 6.44, 2.41], "O100": [5.61, 6.14, 6.8], "O102": [1.93, 11.09, 1.45], "O103": [6.68, 3.0, 5.69], "O104": [7.49, 8.12, 6.52], "O105": [-2.44, 8.9, 4.62], "O106": [2.48, 7.96, 2.7], "O108": [10.39, 1.85, 6.5], "O109": [4.74, 10.62, 2.35], "Cu111": [3.23, 2.18, 3.53]}}]}